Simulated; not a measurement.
{"formula": "Ti8PdCu3", "space_group": "P4/mmm", "property": "relaxed structure and formation energy", "method": {"name": "r²SCAN", "program": "dft", "known_error": "On alloys and other crystals with few anions or none in our tests, it missed measured formation enthalpies by 0.05 eV per atom and volumes by 1.5% on average. Its competing phases and elements may have used any of our builds. Put on one zero, their energies agreed within 0.13 meV per atom in nine of ten, but about one magnetic run in fifty ended in another state."}, "notes": ["A learned potential took the relaxation's first steps, and DFT finished it. No distortion of lower symmetry was looked for, except any that an order of spins or orbitals brings, so the crystal may be unstable against one.", "The hull is built from a list of measured and predicted phases of these elements, in the same method. Most of those were relaxed by a learned potential and then loosely by DFT, which in a few left the potential's cell as it was.", "In our tests the cohesive energies of 22 transition metals missed by 0.4 eV per atom on average, and a compound carries its elements' errors in proportion.", "The states at the Fermi level are averaged over about 0.1 eV.", "A label such as Ti1 counts that element's sites, in the structure's order.", "The formation energy is relative to ω-Ti (lower in r²SCAN than its usual form), fcc Pd (ferromagnetic in r²SCAN, unlike the real metal; the moments lower that metal by about 10 meV per Pd atom) and fcc Cu.", "Our list of phases has no other structure of this formula, so none was compared."], "structure": {"cell": {"a": 2.927, "c": 21.574}, "sites": [["Ti", "2g", 0, 0, 0.1733], ["Ti", "2g", 0, 0, 0.3327], ["Ti", "2h", 0.5, 0.5, 0.0858], ["Ti", "2h", 0.5, 0.5, 0.4205], ["Pd", "1a", 0, 0, 0], ["Cu", "1b", 0, 0, 0.5], ["Cu", "2h", 0.5, 0.5, 0.2526]], "relaxed_in": "r²SCAN", "before_relaxation": {"source": "a calculated one, made by putting other elements into a structure from the Materials Project or the Crystallography Open Database and relaxing it with the learned potential PET-OMat", "space_group": "P4/mmm", "cell": {"a": 2.934, "c": 21.748}, "sites": [["Ti", "2g", 0, 0, 0.1728], ["Ti", "2g", 0, 0, 0.3331], ["Ti", "2h", 0.5, 0.5, 0.0859], ["Ti", "2h", 0.5, 0.5, 0.4198], ["Pd", "1a", 0, 0, 0], ["Cu", "1b", 0, 0, 0.5], ["Cu", "2h", 0.5, 0.5, 0.2528]]}}, "values": {"formation_energy_eV_per_atom": -0.197, "energy_above_hull_meV_per_atom": 4, "cohesive_energy_eV_per_atom": 4.64, "band_gap_eV": 0.0, "states_at_fermi_level_per_eV_per_atom": 0.42, "unenhanced_sommerfeld_coefficient_mJ_per_K2_per_mol_of_atoms": 0.98, "density_g_per_cm3": 6.11, "volume_Å3_per_atom": 15.4, "magnetic_order": "none", "dimensions_of_bonding": 3, "is_polar": false, "nearest_neighbours_Å": {"Ti–Cu": 2.68, "Ti–Pd": 2.78}, "neighbours": {"Ti1, Ti2 and Ti4": "4 Cu at 2.68 to 2.70 Å and 9 Ti (8 at 2.80 to 2.93 and 1 at 3.43 to 3.44 Å)", "Ti3": "4 Pd at 2.78 Å and 8 Ti (4 at 2.80 and 4 at 2.93 Å) [cuboctahedron]", "Pd": "8 Ti at 2.78 Å and 4 Pd at 2.93 Å [cuboctahedron]", "Cu1 and Cu2": "8 Ti at 2.68 to 2.70 Å and 4 Cu at 2.93 Å [cuboctahedron]"}, "lowest_mixture_of_other_formulas": [{"formula": "Ti2Cu", "space_group": "I4/mmm", "share_of_atoms": 0.75, "formation_energy_eV_per_atom": -0.117, "structure_is_from": "the Materials Project"}, {"formula": "Ti2Pd", "space_group": "I4/mmm", "share_of_atoms": 0.25, "formation_energy_eV_per_atom": -0.453, "structure_is_from": "the Materials Project"}], "energy_above_that_mixture_meV_per_atom": 4}, "notes_on_the_results": {"notes": ["The relaxed crystal is itself among the listed phases, one built by analogy with a form of Ti₈NiCu₃.", "No lower state came from starting with parallel or opposed spins."]}, "run_times": {"relaxation_and_ground_state": ["The learned potential PET-MAD, first guess at the structure, which DFT may not use (12 atoms): 11 s on 4 vCPUs (AMD EPYC).", "r²SCAN single point, 9 runs (12 atoms): from 11 s (162 k-points, light settings) to 27 s (162 k-points, spin-polarised, light settings) on 4 vCPUs (AMD EPYC), summing to 2.6 min.", "r²SCAN single point, 4 runs (24 atoms, spin-polarised, light settings): from 14 s (81 k-points) to 20 s (98 k-points) on 16 vCPUs (AMD EPYC), summing to 64 s.", "r²SCAN relaxation (12 atoms, 196 k-points, 6 steps): 12 s on 16 vCPUs (AMD EPYC).", "r²SCAN single point with band energies (12 atoms, 242 k-points, bands at 147 k-points): 13 s on 16 vCPUs (AMD EPYC).", "Together these used 35 vCPU-minutes."]}}